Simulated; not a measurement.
{"material": "amorphous SiO₂/largely crystalline HfO₂ with an oxide layer of 50% La and 50% Nb, at 10.9×10¹⁴ cations/cm²", "family": "thinner and thicker dipole layers between amorphous silica and largely crystalline hafnia", "design": {"dopant": "La", "codopant": "Nb", "share": 50, "cations": 12}, "added_cations_1e14_per_cm2": {"La": 5.44, "Nb": 5.44}, "method": "Learned potentials made this structure. NEP89 quenched the two films, and PET-MAD relaxed them, and then, with every mass set to 25 u, melted the middle of the stack at 5000 K, held it at 3200 K for 4.5 ps, cooled it to 1400 K in 9 ps and then to 100 K, and relaxed it. r²SCAN at 500 eV (PAW, Γ point, dipole correction) then relaxed it for up to 12 steps, towards 0.12 eV/Å. Atoms tagged 0 stayed where the potentials put them, and those tagged 2 moved as one body. The undoped stacks' and crystalline oxides' values were calculated beforehand in the DFT code, with the same PAW files. A threshold shift is the vacuum step of a blank, which is the same stack with a layer of HfO₂, less this stack's. The blank's layer has as many cations as this one. What HSE06 adds to the blank is taken from a blank with eight. No cell was tested for whether bonds still join the silica to the hafnia.", "check_against_measurements": "At this dose the method failed its check. With La, Al and Y, mean shifts from the blank were 0.37 V off, where predicting no shift gives 0.29, though the three came out in the measured order. From the stack with no layer, which wasn't the check's zero, they were 0.20 V off. The measured values were interpolated or scaled from other doses, and the other elements and quantities are unchecked at this one. Measured with La alone, in other stacks: −55 mV for each 10¹⁴/cm² (Suarez-Segovia et al., IEEE Electron Device Letters), and −0.35 V from a cap of unknown dose (Sato et al., VLSI Symposium 2008). No measured shift was compared for Nb.", "limits": "There is no silicon channel, gate metal or fixed charge, and the layer was put at the interface by hand. The potentials have no explicit long-range electrostatics. PET-MAD's energies favour large dipoles more than r²SCAN's do, so it probably exaggerates differences between layers. The slab's free faces can set its gap. The melt's height is fixed by an assumed volume for each oxide, which the added thickness mostly repeats.", "note": "This is one small glass. Its step scatters from glass to glass by 0.6 to 1.2 V, depending on the layer, so only the mean of many is a prediction. A state's shares are as the DFT code divides it among the atoms, and another division would give other shares.", "zero_of_the_shifts": "The blank only adds HfO₂ to HfO₂, which should shift nothing, yet its vacuum step lies 0.41 ± 0.05 V from that of the stack with no layer, for an unknown cause. So the zero of these shifts is unsure by about that much, and those from the blank were mostly more negative than the measured ones.", "threshold_shift_of_all_cells_V": {"mean": -0.447, "standard_error": 0.075, "cells": 128, "mean_from_the_stack_with_no_layer": -0.037}, "r2SCAN": {"vacuum_step_hafnia_less_silica_eV": -2.064, "slab_gap_eV": 2.867, "highest_filled_state_shares": {"Si": 0.01, "O": 0.92, "Hf": 0.0, "Nb": 0.0, "La": 0.06}, "lowest_empty_state_shares": {"Si": 0.0, "O": 0.34, "Hf": 0.07, "Nb": 0.57, "La": 0.02}, "threshold_shift_V": 1.018, "largest_force_left_eV_per_angstrom": 0.225, "dopants": {"La": {"effective_coordination_number": 5.33, "oxygen_bond_angstrom": 2.413, "share_of_its_oxygens_on_Si": 0.31, "share_of_its_oxygens_on_Hf": 0.31}, "Nb": {"effective_coordination_number": 5.02, "oxygen_bond_angstrom": 1.943, "share_of_its_oxygens_on_Si": 0.15, "share_of_its_oxygens_on_Hf": 0.38}}, "Si_O_Si_bridges": 43, "oxygens_on_one_Si": 10, "O_O_bonds": 0}, "structure_from_the_learned_potentials": {"cell_angstrom": [10.5, 10.5, 31.0], "elements": "Si O O Si Si Si Si O O Si Si O Si O O O O O O Si O O Si O O O O Si O Si O Si O O O O O O Si O O O Si O Si O Si Si O Si O Si Si O O Si O O O O O O O Si O Si O O O O O O O O O Hf Hf Hf O O O Hf O Hf O Hf O Hf Hf Hf O O O Hf O O Hf Hf O O Hf Hf O O O Hf O O Hf O O Hf O O O O O Hf Hf O O Hf O O Hf O O Hf Hf O O O O O O O O O O O Hf O O O O Nb O O Nb O O O La O O O O La O O La O O O La O Nb O Nb O O O O O La O O Nb Nb La", "tags": "000110000011010101110110011001011111011101001111100011011110010010101010121212222212222122112112112121211122111211212122112212222111211211211122111111111111111111111111111111111111", "positions_angstrom": [[0.76, 0.581, 5.806], [4.452, 4.374, 7.972], [8.65, 3.185, 6.695], [4.232, 3.474, 12.013], [9.939, 5.272, 10.232], [4.683, 7.5, 6.506], [5.706, 1.906, 5.899], [0.191, 9.733, 6.513], [2.17, 0.05, 5.154], [8.631, 1.666, 6.106], [6.11, 7.288, 10.444], [4.494, 7.408, 10.277], [9.533, 9.768, 7.656], [8.002, 2.564, 13.475], [4.379, 6.017, 5.893], [0.758, 4.889, 11.025], [1.183, 1.844, 6.732], [4.707, 10.385, 11.62], [7.268, 5.408, 13.87], [6.756, 1.857, 12.704], [5.341, 3.475, 5.634], [5.845, 10.305, 9.249], [7.74, 5.849, 12.36], [3.704, 10.429, 7.409], [3.813, 7.754, 7.862], [3.334, 2.109, 12.125], [8.698, 5.088, 11.316], [9.352, 4.511, 7.299], [2.787, 3.875, 5.995], [8.32, 2.65, 15.1], [4.206, 8.718, 5.515], [6.904, 0.106, 14.946], [10.048, 6.878, 9.738], [8.465, 7.233, 12.89], [5.792, 3.016, 12.147], [7.124, 0.832, 11.477], [7.197, 1.58, 5.356], [6.679, 8.694, 11.047], [3.252, 4.32, 9.087], [6.357, 6.154, 11.553], [8.646, 0.603, 7.349], [3.912, 4.011, 10.517], [1.56, 3.396, 6.943], [2.054, 3.38, 8.488], [3.223, 7.306, 9.265], [9.872, 2.845, 15.429], [1.563, 9.315, 12.39], [3.443, 0.813, 11.158], [1.936, 8.194, 9.623], [7.62, 7.162, 7.654], [9.89, 1.242, 5.113], [4.726, 0.668, 8.439], [6.132, 10.188, 10.852], [2.126, 10.433, 11.331], [8.622, 8.436, 7.651], [0.338, 8.29, 9.975], [6.976, 6.893, 9.128], [3.775, 1.277, 9.622], [3.897, 4.564, 13.139], [9.582, 4.357, 8.895], [0.354, 4.46, 6.664], [0.337, 8.586, 11.583], [4.675, 0.869, 5.179], [4.265, 4.461, 6.348], [6.025, 0.95, 13.866], [3.661, 10.243, 5.784], [2.652, 5.812, 9.199], [8.454, 5.859, 7.07], [5.721, 4.938, 18.127], [5.608, 1.663, 7.516], [10.239, 9.561, 9.13], [6.298, 7.531, 6.767], [0.737, 5.19, 14.479], [6.494, 1.454, 25.885], [3.204, 0.12, 20.984], [5.056, 1.453, 24.359], [4.492, 1.537, 20.314], [10.311, 4.948, 24.355], [6.168, 10.202, 24.072], [8.938, 4.947, 25.823], [3.642, 6.708, 23.88], [10.306, 1.452, 24.356], [9.308, 8.172, 18.572], [5.053, 8.454, 24.365], [3.64, 10.206, 23.876], [7.641, 10.201, 25.457], [8.9, 3.193, 23.871], [1.302, 6.647, 21.859], [7.644, 6.7, 25.457], [7.644, 3.198, 25.455], [3.397, 2.924, 21.245], [0.744, 1.477, 22.19], [3.682, 8.458, 25.837], [9.295, 4.738, 20.361], [2.592, 8.244, 21.728], [8.894, 6.703, 23.872], [1.484, 10.09, 21.87], [6.897, 10.036, 21.905], [1.242, 8.453, 25.884], [5.934, 3.209, 20.121], [2.391, 6.703, 25.461], [6.897, 3.323, 21.936], [6.177, 3.201, 24.064], [5.843, 1.45, 22.18], [8.559, 2.826, 21.016], [1.525, 3.348, 21.796], [0.927, 3.2, 24.064], [6.499, 4.949, 25.885], [6.874, 3.297, 17.973], [1.561, 2.185, 17.335], [3.413, 3.657, 16.002], [2.393, 3.2, 25.458], [0.482, 3.469, 20.13], [5.717, 10.19, 20.276], [0.92, 6.702, 24.071], [0.127, 8.481, 22.285], [0.918, 10.204, 24.07], [6.533, 6.607, 21.564], [2.389, 10.204, 25.461], [8.934, 8.453, 25.827], [2.909, 8.258, 18.987], [4.097, 8.716, 20.49], [3.684, 1.453, 25.833], [3.649, 3.199, 23.875], [4.128, 4.641, 19.953], [6.169, 6.704, 24.073], [1.247, 4.95, 25.884], [10.305, 8.453, 24.357], [5.06, 4.95, 24.36], [10.376, 6.607, 20.464], [5.392, 4.905, 22.125], [5.391, 8.47, 22.21], [8.89, 10.203, 23.87], [0.207, 4.886, 22.308], [5.532, 1.98, 17.065], [6.494, 8.452, 25.887], [4.786, 7.314, 17.37], [4.272, 0.349, 18.479], [1.241, 1.456, 25.885], [7.545, 6.355, 19.713], [9.434, 8.544, 20.505], [7.919, 5.113, 21.857], [3.688, 4.952, 25.829], [8.934, 1.447, 25.83], [5.902, 10.026, 16.091], [7.645, 7.466, 14.603], [2.573, 5.279, 21.19], [5.023, 6.784, 20.143], [3.472, 2.113, 16.984], [6.688, 8.813, 18.341], [1.202, 10.037, 13.768], [7.407, 1.267, 18.555], [1.824, 5.831, 12.798], [3.783, 2.867, 18.858], [8.715, 3.897, 18.59], [7.281, 6.558, 16.484], [7.836, 8.186, 21.746], [9.754, 1.425, 19.408], [8.468, 10.41, 20.773], [2.643, 8.175, 12.849], [5.138, 5.248, 15.217], [8.034, 1.077, 15.581], [9.351, 7.871, 15.623], [3.133, 6.62, 15.631], [0.912, 4.449, 16.44], [3.01, 5.445, 18.44], [6.06, 0.081, 17.967], [3.174, 0.714, 15.742], [2.746, 7.068, 17.525], [0.807, 6.628, 17.513], [10.139, 10.27, 17.259], [1.779, 8.754, 16.509], [0.461, 9.941, 20.2], [7.639, 9.364, 14.258], [3.616, 8.941, 14.892], [5.76, 7.521, 14.548], [7.346, 3.6, 15.989], [10.384, 8.381, 17.063], [6.46, 6.875, 18.116], [0.704, 0.808, 15.554]]}, "structure_after_r2SCAN": {"cell_angstrom": [10.5, 10.5, 31.0], "elements": "Si O O Si Si Si Si O O Si Si O Si O O O O O O Si O O Si O O O O Si O Si O Si O O O O O O Si O O O Si O Si O Si Si O Si O Si Si O O Si O O O O O O O Si O Si O O O O O O O O O Hf Hf Hf O O O Hf O Hf O Hf O Hf Hf Hf O O O Hf O O Hf Hf O O Hf Hf O O O Hf O O Hf O O Hf O O O O O Hf Hf O O Hf O O Hf O O Hf Hf O O O O O O O O O O O Hf O O O O Nb O O Nb O O O La O O O O La O O La O O O La O Nb O Nb O O O O O La O O Nb Nb La", "tags": "000110000011010101110110011001011111011101001111100011011110010010101010121212222212222122112112112121211122111211212122112212222111211211211122111111111111111111111111111111111111", "positions_angstrom": [[0.76, 0.581, 5.806], [4.452, 4.374, 7.972], [8.65, 3.185, 6.695], [4.089, 3.457, 11.985], [9.956, 5.269, 10.222], [4.683, 7.5, 6.506], [5.706, 1.906, 5.899], [0.191, 9.733, 6.513], [2.17, 0.05, 5.154], [8.631, 1.666, 6.106], [6.075, 7.267, 10.437], [4.466, 7.374, 10.264], [9.533, 9.768, 7.656], [7.932, 2.492, 13.381], [4.379, 6.017, 5.893], [0.732, 4.983, 11.127], [1.183, 1.844, 6.732], [4.606, 10.37, 11.612], [7.403, 5.33, 13.775], [6.645, 1.799, 12.678], [5.341, 3.475, 5.634], [5.783, 10.234, 9.238], [7.764, 5.794, 12.253], [3.704, 10.429, 7.409], [3.813, 7.754, 7.862], [3.19, 2.093, 12.067], [8.658, 4.998, 11.208], [9.352, 4.511, 7.299], [2.787, 3.875, 5.995], [8.256, 2.563, 14.99], [4.206, 8.718, 5.515], [6.98, -0.035, 14.853], [10.013, 6.858, 9.684], [8.527, 7.172, 12.734], [5.627, 2.99, 12.304], [6.994, 0.854, 11.398], [7.197, 1.58, 5.356], [6.596, 8.674, 11.096], [3.253, 4.316, 9.073], [6.337, 6.113, 11.533], [8.646, 0.603, 7.349], [3.96, 3.963, 10.464], [1.56, 3.396, 6.943], [2.054, 3.38, 8.488], [3.198, 7.282, 9.25], [9.798, 2.806, 15.302], [1.551, 9.275, 12.23], [3.364, 0.812, 11.09], [1.9, 8.166, 9.581], [7.62, 7.162, 7.654], [9.89, 1.242, 5.113], [4.726, 0.668, 8.439], [6.039, 10.153, 10.841], [2.056, 10.41, 11.164], [8.622, 8.436, 7.651], [0.304, 8.261, 9.927], [6.975, 6.912, 9.135], [3.786, 1.312, 9.6], [3.689, 4.592, 13.034], [9.582, 4.357, 8.895], [0.354, 4.46, 6.664], [0.262, 8.577, 11.53], [4.675, 0.869, 5.179], [4.265, 4.461, 6.348], [6.02, 0.803, 13.834], [3.661, 10.243, 5.784], [2.628, 5.791, 9.173], [8.454, 5.859, 7.07], [5.786, 4.625, 18.177], [5.608, 1.663, 7.516], [10.23, 9.564, 9.121], [6.298, 7.531, 6.767], [0.766, 5.192, 14.981], [6.366, 1.052, 25.682], [3.086, -0.288, 20.752], [4.928, 1.051, 24.157], [4.343, 1.222, 20.124], [10.183, 4.546, 24.152], [6.04, 9.8, 23.87], [8.81, 4.545, 25.621], [3.514, 6.306, 23.677], [10.178, 1.05, 24.154], [9.149, 8.034, 18.323], [4.925, 8.052, 24.162], [3.512, 9.804, 23.674], [7.513, 9.799, 25.254], [8.772, 2.791, 23.669], [1.197, 6.258, 21.646], [7.516, 6.299, 25.255], [7.516, 2.796, 25.252], [3.217, 2.497, 21.077], [0.593, 1.056, 21.927], [3.554, 8.056, 25.634], [9.169, 4.378, 20.251], [2.467, 7.811, 21.336], [8.766, 6.301, 23.67], [1.372, 9.659, 21.626], [6.777, 9.666, 21.735], [1.114, 8.051, 25.682], [5.825, 2.774, 19.94], [2.263, 6.301, 25.259], [6.732, 2.942, 21.738], [6.049, 2.799, 23.861], [5.699, 1.069, 22.036], [8.42, 2.482, 20.813], [1.387, 2.949, 21.577], [0.799, 2.798, 23.862], [6.371, 4.547, 25.682], [6.84, 2.969, 17.858], [1.599, 2.246, 16.945], [3.865, 3.443, 15.733], [2.265, 2.798, 25.256], [0.37, 3.093, 19.906], [5.625, 9.902, 20.092], [0.792, 6.3, 23.868], [0.012, 8.056, 22.091], [0.79, 9.802, 23.868], [6.402, 6.24, 21.406], [2.261, 9.802, 25.258], [8.806, 8.051, 25.625], [3.236, 8.057, 18.488], [4.057, 8.378, 20.228], [3.556, 1.051, 25.631], [3.521, 2.797, 23.673], [3.977, 4.4, 19.601], [6.041, 6.302, 23.871], [1.119, 4.548, 25.682], [10.177, 8.051, 24.154], [4.932, 4.548, 24.158], [10.29, 6.214, 20.235], [5.276, 4.524, 21.977], [5.258, 8.112, 22.009], [8.762, 9.801, 23.668], [0.065, 4.499, 22.102], [5.561, 1.67, 16.963], [6.366, 8.05, 25.685], [4.85, 6.67, 17.021], [4.193, 0.147, 18.28], [1.114, 1.054, 25.683], [7.578, 6.159, 19.624], [9.237, 8.068, 20.302], [7.767, 4.731, 21.697], [3.56, 4.55, 25.627], [8.806, 1.046, 25.627], [6.013, 9.786, 15.975], [7.755, 7.398, 14.476], [2.425, 4.881, 20.929], [4.928, 6.417, 19.972], [3.527, 1.99, 16.726], [6.391, 8.432, 18.239], [1.322, 9.996, 13.637], [7.403, 0.913, 18.422], [1.607, 5.837, 13.11], [3.662, 2.612, 18.657], [8.702, 3.684, 18.377], [7.439, 6.386, 16.334], [7.697, 7.818, 21.655], [9.678, 0.977, 19.335], [8.373, 9.984, 20.64], [2.621, 8.107, 12.624], [5.209, 5.186, 14.913], [8.068, 0.984, 15.494], [9.497, 7.841, 15.454], [3.212, 6.687, 15.206], [0.401, 4.307, 16.862], [2.896, 5.18, 18.103], [5.98, -0.201, 17.859], [3.167, 0.574, 15.542], [2.776, 6.878, 17.102], [0.842, 6.635, 17.558], [10.288, 10.195, 17.204], [1.812, 8.564, 16.286], [0.347, 9.446, 19.988], [7.798, 9.312, 14.123], [3.673, 8.973, 14.549], [5.909, 7.507, 14.373], [7.243, 3.457, 15.885], [10.444, 8.298, 16.953], [6.494, 6.549, 17.916], [0.655, 0.789, 15.362]]}, "run_times": ["melt and quench of 2 cells with the learned potential PET-MAD, 64 runs (180 atoms): 2,250 to 5,180 s each on 4 vCPUs (AMD EPYC, Intel Xeon).", "r²SCAN relaxation, 128 runs (180 atoms): 137 to 967 s each on 16 vCPUs (AMD EPYC, Intel Xeon).", "HSE06 single point, 4 runs (180 atoms): 591 to 1,078 s each on 16 vCPUs (AMD EPYC, Intel Xeon)."]}